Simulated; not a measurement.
{"formula": "AlAsS4", "space_group": "P222", "property": "effective masses", "method": {"name": "r²SCAN+rVV10 without spin–orbit coupling or phonons, as the bare bands' conductivity masses, averaged over each edge's carriers at 300 K", "program": "The DFT code and BoltzTraP2 26.3.1", "known_error": "In our tests against HSE06 with spin–orbit coupling, r²SCAN's mean masses were 8% off for the electrons of 12 semiconductors and 13% off for the holes of nine, which were mostly too light."}, "notes": ["A carrier's mass is the harmonic mean over directions.", "The distance to the next band is the least at one k-point, among the states within 0.1 eV of the edge.", "Coordinates of k are in the reciprocal axes of the conventional cell.", "The remaining notes are on the crystal's structure and ground state.", "The gap in r²SCAN+rVV10 is typically 20 to 30% too narrow, by our tests."], "caution": "The crystal's structure or ground state is in some doubt; see the notes after the results.", "values": {"electron_mass_mₑ": 2.0, "electron_masses_by_direction_mₑ": {"along b": 1.2, "along a": 2.7, "along c": 3.0}, "electron_density_of_states_mass_mₑ": 2.4, "effective_density_of_conduction_states_at_300_K_per_cm3": 9.4e+19, "conduction_bottom_at": "Γ", "distance_to_the_next_conduction_band_eV": 0.19, "hole_mass_mₑ": 2.3, "hole_masses_by_direction_mₑ": {"along b": 1.3, "along a": 2.6, "along c": 5.3}, "hole_density_of_states_mass_mₑ": 2.2, "effective_density_of_valence_states_at_300_K_per_cm3": 8.1e+19, "valence_top_at": "zone-boundary point k = (0, 0.5, 0)", "distance_to_the_next_valence_band_eV": 0.37}, "structure": {"cell": {"a": 5.842, "b": 5.842, "c": 9.008}, "sites": [["Al", "1a", 0, 0, 0], ["Al", "1g", 0, 0.5, 0.5], ["As", "1b", 0.5, 0, 0], ["As", "1d", 0, 0, 0.5], ["S", "4u", 0.211, 0.2409, 0.374], ["S", "4u", 0.2609, 0.2154, 0.8768]], "relaxed_in": "r²SCAN+rVV10", "starting_structure": "a calculated one from the Alexandria database"}, "ground_state": {"method": "r²SCAN+rVV10", "program": "dft", "energy_above_hull_meV_per_atom": 106, "magnetic_order": "none"}, "notes_on_the_results": {"notes": ["The remaining notes are on the crystal's structure and ground state.", "The crystal's relaxation moved far from the starting structure.", "Another structure of this formula, one built by analogy with a form of AlPS₄, in space group P-42c, lies 19 meV per atom below the crystal."]}, "run_times": {"this_property": ["r²SCAN+rVV10 single point with band energies, 5 runs (12 atoms, 36 k-points): from 8 s (bands at 45 k-points) to 20 s (bands at 320 k-points) on 16 vCPUs (AMD EPYC), summing to 79 s.", "BoltzTraP2, band interpolation and Boltzmann transport (12 atoms, 5 bands, 534 irreducible k-points): 4 s on 4 vCPUs (AMD EPYC).", "Together these used 21 vCPU-minutes."]}}